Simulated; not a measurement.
{"formula": "Sr2MgWO6", "space_group": "I4/m", "property": "point defect", "of": {"defect": "Nd on Sr's site"}, "method": {"name": "HSE06 supercell at one k-point, with the atoms held where r²SCAN left them after a search in PBEsol, and corrected for its size, with the 4f electrons of Nd held in the core, as many as Nd³⁺ has", "program": "VASP 6.6.1, with our DFT code for the band gap and the permittivities, and pydefect 0.10.1 for the correction", "known_error": "This sort of defect wasn't checked systematically, but donors' levels deeper than 0.1 eV were 0.3 eV from measured ones on average, and anion vacancies' 0.5 eV; any level at which the 4f shell of Nd gains or loses an electron is missing, and so is any charge that needs one."}, "notes": ["Charges from +1 to −1 were calculated, in a supercell of 60 atoms whose images lie 9.7 Å apart. There, at one mean-value k-point, away from Γ, VASP relaxed eight defect structures with PBEsol, and then, with r²SCAN, the best at each charge that the defect held. A relaxation stops, often at its first step in the second functional, once it is predicted to gain under 4 meV more in the first or 8 meV in the second, and that gain is counted. One that runs out of steps may have up to 50 meV left. The size correction (after Kumagai and Oba) uses a static permittivity of 19 to 22 by axis.", "Only the nearest neighbours are listed, so longer bonds may be left out.", "In such a compound of W, HSE06's gap may be too wide as well as too narrow, and the levels' depths err with it.", "The remaining notes are on the crystal's structure and ground state.", "In a wide-gap oxide of Ti, V, Nb, Ta, Mo or W, the gap in r²SCAN is typically 0 to 15% below the measured edge of absorption, by our tests."], "caution": "Some of these results are doubtful; see the notes after them.", "values": {"host_band_gap_eV": 4.46, "stable_charges": [1, 0], "further_charges_may_be_stable": true, "transition_levels": [{"charges": "+1/0", "above_valence_band_eV": 3.95, "below_conduction_band_eV": 0.5}]}, "structure": {"cell": {"a": 5.57, "c": 7.971}, "sites": [["Sr", "4d", 0, 0.5, 0.25], ["Mg", "2a", 0, 0, 0], ["W", "2b", 0, 0, 0.5], ["O", "4e", 0, 0, 0.259], ["O", "8h", 0.2238, 0.2946, 0]], "relaxed_in": "r²SCAN", "starting_structure": "a calculated one from the Materials Project"}, "ground_state": {"method": "r²SCAN", "program": "our DFT code", "energy_above_hull_meV_per_atom": 0, "magnetic_order": "none"}, "notes_on_the_results": {"notes": ["VASP then ran HSE06 on two of the defect's structures and on the perfect cell, with the atoms held. Those are the states that were stable in r²SCAN or might become so, and the hybrid hasn't tested any other charge. The valence-band top is the perfect cell's highest level, moved by r²SCAN's step from its k-point to the true top, and the gap of 4.5 eV is HSE06's by our DFT code. These values leave out spin–orbit coupling, which narrows the ground state's gap by 0.02 eV.", "As the Fermi level rises through the gap, the defect's charge goes from +1 to 0. (+1/0) lies 3.95 eV above the valence-band top and 0.50 eV below the conduction-band bottom. No negative state was found to be stable in the gap (but no starting structure put a second electron into the first one's distortion).", "Counting from the valence-band top, the study from r²SCAN's energies, in the same gap, has (+1/0) at 3.70 eV. That study's energy at a charge of 0 isn't plain r²SCAN's, whose self-interaction tends to spread a carrier. The trapped electron's energy is taken from its orbital, as calculated in the same structure without that carrier.", "At a charge of +1, it has 12 O at 2.49 to 3.03 Å, where Sr had 12 O at 2.61 to 3.01 Å. At a charge of 0, with one unpaired electron and 79% of the atoms' spin on one W, it has 12 O at 2.44 to 3.12 Å, where Sr had 12 O at 2.61 to 3.01 Å.", "With self-interaction taken out, the study in r²SCAN traps an electron 0.76 eV from the conduction-band bottom, at a charge of 0. Methods can differ by half an eV or more on such a carrier, even on one structure.", "The 4f electrons of Nd are held in the core, so any band edge, level or trapping that they would bring is left out. At a charge of −1 the extra electrons spread widely from each of the search's usual starting structures that settled in PBEsol, whose conduction band lies too low. A DX centre isn't ruled out."]}, "run_times": {"this_property": ["Our DFT code, HSE06 single point with band energies (10 atoms, 4×4×4 k-mesh, bands at 5 k-points): 20 s on 16 vCPUs (AMD EPYC).", "Our DFT code, r²SCAN single point with band energies (10 atoms, 6×6×6 k-mesh, bands at 4 k-points): 6 s on 4 vCPUs (AMD EPYC).", "Our DFT code, r²SCAN DFPT Γ-point phonons, permittivity and Born charges with their ground state (10 atoms, 4×4×4 k-mesh, further k-points of its own for the field's response): 9 s on 16 vCPUs (AMD EPYC).", "pydefect, finite-size charge corrections, 15 runs: 2 to 4 s each on 4 vCPUs, summing to 42 s.", "Its runs, timed or not, include those on the perfect crystal, and the semilocal search for the defect's structures."]}}